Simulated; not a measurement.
{"series": "dissociative adsorption, as the crystal changes (reaction: SiH₂Cl₂(g) → SiHCl₂* + H*; face: (001)-2×1; cover of the other sites: none; strain: that of growth on Ge; at the two atoms of one dimer (bare Ge and bare Ge))", "what_changes": "the crystal", "about": "These values are gathered from the members' own records, and the series may have further members that aren't given here. A pair of members is compared in the methods that have both. The methods disagree on it if two put it in opposite orders, each by more than any stated margin, and it's otherwise too close to tell if one is within that margin. Signs are counted likewise. A percentage is null where the mean size is within the margin. Agreement between methods doesn't show that they're right.", "quantities": [{"quantity": "the barrier from the lowest earlier minimum on the surface to the saddle, in eV", "methods_and_checks": ["Plane-wave PAW DFT on slabs in the DFT code, with no zero-point terms. A learned potential proposed the structures, r²SCAN+rVV10 converged them, and any other method is a single point on those. This sort of step missed our check against measurements. Against 3 measured activation energies of hydrides' and HCl's sticking on Si(001) and Ge(001), with zero-point terms added and the lowest of our mechanisms for each, r²SCAN+rVV10 was off by 0.33 eV on average (98% of their mean size), and too low in each. On the same structures the error was 0.26 eV (77%) in HSE06-D3(BJ), 0.21 eV (62%) in rev-vdW-DF2, 0.19 eV (57%) in RPBE. An apparent activation energy of sticking is only a rough measure of the saddle's energy from the gas. RPBE has no dispersion term, so can put a state that dispersion binds, as it does a large adsorbed molecule, far too high. The methods' agreement is therefore also counted without it."], "members": [{"member": "Ge", "r²SCAN+rVV10": 0.49, "HSE06-D3(BJ)": 0.58, "rev-vdW-DF2": 0.61, "RPBE": 0.58}, {"member": "Ge₀.₈₇₅Sn₀.₁₂₅", "r²SCAN+rVV10": 0.48, "HSE06-D3(BJ)": 0.61, "rev-vdW-DF2": 0.59, "RPBE": 0.52}], "agreement": {"margin": 0.03, "all methods but RPBE": {"on_each_member's_sign": {"agree": 2, "disagree": 0}, "on_each_pair's_order": {"agree": 0, "disagree": 0, "too_close_to_tell": 1}}, "all methods": {"on_each_member's_sign": {"agree": 2, "disagree": 0}, "on_each_pair's_order": {"agree": 0, "disagree": 0, "too_close_to_tell": 1}}, "HSE06-D3(BJ) against r²SCAN+rVV10": {"on_each_member's_sign": {"agree": 2, "disagree": 0}, "on_each_pair's_order": {"agree": 0, "disagree": 0, "too_close_to_tell": 1}, "mean_difference": 0.11, "mean_absolute_difference_as_percent_of_the_mean_size": 22.7, "mean_absolute_difference_in_changes_between_members_as_percent_of_their_mean_size": null}, "rev-vdW-DF2 against r²SCAN+rVV10": {"on_each_member's_sign": {"agree": 2, "disagree": 0}, "on_each_pair's_order": {"agree": 0, "disagree": 0, "too_close_to_tell": 1}, "mean_difference": 0.115, "mean_absolute_difference_as_percent_of_the_mean_size": 23.7, "mean_absolute_difference_in_changes_between_members_as_percent_of_their_mean_size": null}, "RPBE against r²SCAN+rVV10": {"on_each_member's_sign": {"agree": 2, "disagree": 0}, "on_each_pair's_order": {"agree": 0, "disagree": 0, "too_close_to_tell": 1}, "mean_difference": 0.065, "mean_absolute_difference_as_percent_of_the_mean_size": 13.4, "mean_absolute_difference_in_changes_between_members_as_percent_of_their_mean_size": null}}}, {"quantity": "the largest rise on the whole way from the reactants to the products, any desorption included, in eV", "methods_and_checks": ["Plane-wave PAW DFT on slabs in the DFT code, with no zero-point terms. A learned potential proposed the structures, r²SCAN+rVV10 converged them, and any other method is a single point on those. This sort of step missed our check against measurements. Against 3 measured activation energies of hydrides' and HCl's sticking on Si(001) and Ge(001), with zero-point terms added and the lowest of our mechanisms for each, r²SCAN+rVV10 was off by 0.33 eV on average (98% of their mean size), and too low in each. On the same structures the error was 0.26 eV (77%) in HSE06-D3(BJ), 0.21 eV (62%) in rev-vdW-DF2, 0.19 eV (57%) in RPBE. An apparent activation energy of sticking is only a rough measure of the saddle's energy from the gas. RPBE has no dispersion term, so can put a state that dispersion binds, as it does a large adsorbed molecule, far too high. The methods' agreement is therefore also counted without it."], "members": [{"member": "Ge", "r²SCAN+rVV10": 0.49, "HSE06-D3(BJ)": 0.58, "rev-vdW-DF2": 0.61, "RPBE": 0.73}, {"member": "Ge₀.₈₇₅Sn₀.₁₂₅", "r²SCAN+rVV10": 0.48, "HSE06-D3(BJ)": 0.61, "rev-vdW-DF2": 0.59, "RPBE": 0.77}], "agreement": {"margin": 0.03, "all methods but RPBE": {"on_each_member's_sign": {"agree": 2, "disagree": 0}, "on_each_pair's_order": {"agree": 0, "disagree": 0, "too_close_to_tell": 1}}, "all methods": {"on_each_member's_sign": {"agree": 2, "disagree": 0}, "on_each_pair's_order": {"agree": 0, "disagree": 0, "too_close_to_tell": 1}}, "HSE06-D3(BJ) against r²SCAN+rVV10": {"on_each_member's_sign": {"agree": 2, "disagree": 0}, "on_each_pair's_order": {"agree": 0, "disagree": 0, "too_close_to_tell": 1}, "mean_difference": 0.11, "mean_absolute_difference_as_percent_of_the_mean_size": 22.7, "mean_absolute_difference_in_changes_between_members_as_percent_of_their_mean_size": null}, "rev-vdW-DF2 against r²SCAN+rVV10": {"on_each_member's_sign": {"agree": 2, "disagree": 0}, "on_each_pair's_order": {"agree": 0, "disagree": 0, "too_close_to_tell": 1}, "mean_difference": 0.115, "mean_absolute_difference_as_percent_of_the_mean_size": 23.7, "mean_absolute_difference_in_changes_between_members_as_percent_of_their_mean_size": null}, "RPBE against r²SCAN+rVV10": {"on_each_member's_sign": {"agree": 2, "disagree": 0}, "on_each_pair's_order": {"agree": 0, "disagree": 0, "too_close_to_tell": 1}, "mean_difference": 0.265, "mean_absolute_difference_as_percent_of_the_mean_size": 54.6, "mean_absolute_difference_in_changes_between_members_as_percent_of_their_mean_size": null}}}, {"quantity": "the saddle's energy from the gas, in eV", "methods_and_checks": ["Plane-wave PAW DFT on slabs in the DFT code, with no zero-point terms. A learned potential proposed the structures, r²SCAN+rVV10 converged them, and any other method is a single point on those. This sort of step missed our check against measurements. Against 3 measured activation energies of hydrides' and HCl's sticking on Si(001) and Ge(001), with zero-point terms added and the lowest of our mechanisms for each, r²SCAN+rVV10 was off by 0.33 eV on average (98% of their mean size), and too low in each. On the same structures the error was 0.26 eV (77%) in HSE06-D3(BJ), 0.21 eV (62%) in rev-vdW-DF2, 0.19 eV (57%) in RPBE. An apparent activation energy of sticking is only a rough measure of the saddle's energy from the gas. RPBE has no dispersion term, so can put a state that dispersion binds, as it does a large adsorbed molecule, far too high. The methods' agreement is therefore also counted without it."], "members": [{"member": "Ge", "r²SCAN+rVV10": 0.05, "HSE06-D3(BJ)": -0.01, "rev-vdW-DF2": 0.21, "RPBE": 0.73}, {"member": "Ge₀.₈₇₅Sn₀.₁₂₅", "r²SCAN+rVV10": 0.07, "HSE06-D3(BJ)": 0.02, "rev-vdW-DF2": 0.25, "RPBE": 0.77}], "agreement": {"margin": 0.03, "all methods but RPBE": {"on_each_member's_sign": {"agree": 0, "disagree": 0, "too_close_to_tell": 2}, "on_each_pair's_order": {"agree": 0, "disagree": 0, "too_close_to_tell": 1}}, "all methods": {"on_each_member's_sign": {"agree": 0, "disagree": 0, "too_close_to_tell": 2}, "on_each_pair's_order": {"agree": 0, "disagree": 0, "too_close_to_tell": 1}}, "HSE06-D3(BJ) against r²SCAN+rVV10": {"on_each_member's_sign": {"agree": 0, "disagree": 0, "too_close_to_tell": 2}, "on_each_pair's_order": {"agree": 0, "disagree": 0, "too_close_to_tell": 1}, "mean_difference": -0.055, "mean_absolute_difference_as_percent_of_the_mean_size": 91.7, "mean_absolute_difference_in_changes_between_members_as_percent_of_their_mean_size": null}, "rev-vdW-DF2 against r²SCAN+rVV10": {"on_each_member's_sign": {"agree": 2, "disagree": 0}, "on_each_pair's_order": {"agree": 0, "disagree": 0, "too_close_to_tell": 1}, "mean_difference": 0.17, "mean_absolute_difference_as_percent_of_the_mean_size": 283.3, "mean_absolute_difference_in_changes_between_members_as_percent_of_their_mean_size": null}, "RPBE against r²SCAN+rVV10": {"on_each_member's_sign": {"agree": 2, "disagree": 0}, "on_each_pair's_order": {"agree": 0, "disagree": 0, "too_close_to_tell": 1}, "mean_difference": 0.69, "mean_absolute_difference_as_percent_of_the_mean_size": 1150.0, "mean_absolute_difference_in_changes_between_members_as_percent_of_their_mean_size": null}}}, {"quantity": "the adsorption energy, in eV", "methods_and_checks": ["Plane-wave PAW DFT on slabs in the DFT code, with no zero-point terms. A learned potential proposed the structures, r²SCAN+rVV10 converged them, and any other method is a single point on those. This sort of step missed our check against measurements. Against 3 measured activation energies of hydrides' and HCl's sticking on Si(001) and Ge(001), with zero-point terms added and the lowest of our mechanisms for each, r²SCAN+rVV10 was off by 0.33 eV on average (98% of their mean size), and too low in each. On the same structures the error was 0.26 eV (77%) in HSE06-D3(BJ), 0.21 eV (62%) in rev-vdW-DF2, 0.19 eV (57%) in RPBE. An apparent activation energy of sticking is only a rough measure of the saddle's energy from the gas. RPBE has no dispersion term, so can put a state that dispersion binds, as it does a large adsorbed molecule, far too high. The methods' agreement is therefore also counted without it."], "members": [{"member": "Ge", "r²SCAN+rVV10": -0.44, "HSE06-D3(BJ)": -0.59, "rev-vdW-DF2": -0.4, "RPBE": 0.15}, {"member": "Ge₀.₈₇₅Sn₀.₁₂₅", "r²SCAN+rVV10": -0.41, "HSE06-D3(BJ)": -0.58, "rev-vdW-DF2": -0.34, "RPBE": 0.25}], "agreement": {"margin": 0.03, "all methods but RPBE": {"on_each_member's_sign": {"agree": 2, "disagree": 0}, "on_each_pair's_order": {"agree": 0, "disagree": 0, "too_close_to_tell": 1}}, "all methods": {"on_each_member's_sign": {"agree": 0, "disagree": 2}, "on_each_pair's_order": {"agree": 0, "disagree": 0, "too_close_to_tell": 1}}, "HSE06-D3(BJ) against r²SCAN+rVV10": {"on_each_member's_sign": {"agree": 2, "disagree": 0}, "on_each_pair's_order": {"agree": 0, "disagree": 0, "too_close_to_tell": 1}, "mean_difference": -0.16, "mean_absolute_difference_as_percent_of_the_mean_size": 37.6, "mean_absolute_difference_in_changes_between_members_as_percent_of_their_mean_size": 66.7}, "rev-vdW-DF2 against r²SCAN+rVV10": {"on_each_member's_sign": {"agree": 2, "disagree": 0}, "on_each_pair's_order": {"agree": 0, "disagree": 0, "too_close_to_tell": 1}, "mean_difference": 0.055, "mean_absolute_difference_as_percent_of_the_mean_size": 12.9, "mean_absolute_difference_in_changes_between_members_as_percent_of_their_mean_size": 100.0}, "RPBE against r²SCAN+rVV10": {"on_each_member's_sign": {"agree": 0, "disagree": 2}, "on_each_pair's_order": {"agree": 0, "disagree": 0, "too_close_to_tell": 1}, "mean_difference": 0.625, "mean_absolute_difference_as_percent_of_the_mean_size": 147.1, "mean_absolute_difference_in_changes_between_members_as_percent_of_their_mean_size": 233.3}}}, {"quantity": "the reaction energy, in eV", "methods_and_checks": ["Plane-wave PAW DFT on slabs in the DFT code, with no zero-point terms. A learned potential proposed the structures, r²SCAN+rVV10 converged them, and any other method is a single point on those. This sort of step missed our check against measurements. Against 3 measured activation energies of hydrides' and HCl's sticking on Si(001) and Ge(001), with zero-point terms added and the lowest of our mechanisms for each, r²SCAN+rVV10 was off by 0.33 eV on average (98% of their mean size), and too low in each. On the same structures the error was 0.26 eV (77%) in HSE06-D3(BJ), 0.21 eV (62%) in rev-vdW-DF2, 0.19 eV (57%) in RPBE. An apparent activation energy of sticking is only a rough measure of the saddle's energy from the gas. RPBE has no dispersion term, so can put a state that dispersion binds, as it does a large adsorbed molecule, far too high. The methods' agreement is therefore also counted without it."], "members": [{"member": "Ge", "note": "In RPBE another of its products lies lower.", "r²SCAN+rVV10": -1.76, "HSE06-D3(BJ)": -1.89, "rev-vdW-DF2": -1.39, "RPBE": -0.77}, {"member": "Ge₀.₈₇₅Sn₀.₁₂₅", "note": "In RPBE another of its products lies lower.", "r²SCAN+rVV10": -1.73, "HSE06-D3(BJ)": -1.87, "rev-vdW-DF2": -1.35, "RPBE": -0.73}], "agreement": {"margin": 0.03, "all methods but RPBE": {"on_each_member's_sign": {"agree": 2, "disagree": 0}, "on_each_pair's_order": {"agree": 0, "disagree": 0, "too_close_to_tell": 1}}, "all methods": {"on_each_member's_sign": {"agree": 2, "disagree": 0}, "on_each_pair's_order": {"agree": 0, "disagree": 0, "too_close_to_tell": 1}}, "HSE06-D3(BJ) against r²SCAN+rVV10": {"on_each_member's_sign": {"agree": 2, "disagree": 0}, "on_each_pair's_order": {"agree": 0, "disagree": 0, "too_close_to_tell": 1}, "mean_difference": -0.135, "mean_absolute_difference_as_percent_of_the_mean_size": 7.7, "mean_absolute_difference_in_changes_between_members_as_percent_of_their_mean_size": 33.3}, "rev-vdW-DF2 against r²SCAN+rVV10": {"on_each_member's_sign": {"agree": 2, "disagree": 0}, "on_each_pair's_order": {"agree": 0, "disagree": 0, "too_close_to_tell": 1}, "mean_difference": 0.375, "mean_absolute_difference_as_percent_of_the_mean_size": 21.5, "mean_absolute_difference_in_changes_between_members_as_percent_of_their_mean_size": 33.3}, "RPBE against r²SCAN+rVV10": {"on_each_member's_sign": {"agree": 2, "disagree": 0}, "on_each_pair's_order": {"agree": 0, "disagree": 0, "too_close_to_tell": 1}, "mean_difference": 0.995, "mean_absolute_difference_as_percent_of_the_mean_size": 57.0, "mean_absolute_difference_in_changes_between_members_as_percent_of_their_mean_size": 33.3}}}]}